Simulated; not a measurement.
{"formula": "FrLa(SeO3)2", "space_group": "C2/c", "property": "relaxed structure and formation energy", "method": {"name": "r²SCAN", "program": "dft", "known_error": "On oxides and halides in our tests, it missed measured formation enthalpies by 0.07 eV per atom and volumes by 1% on average."}, "notes": ["A learned potential took the relaxation's first steps, and DFT finished it. No distortion of lower symmetry was looked for, except any that an order of spins or orbitals brings, so the crystal may be unstable against one.", "The values with spin–orbit coupling rest on a further run, with no atom moved. All the others leave it out.", "The hull is built from a list of measured and predicted phases of these elements, in the same method. Most of those were relaxed by a learned potential and then loosely by DFT, which in a few left the potential's cell as it was.", "A label such as O1 counts that element's sites, in the structure's order.", "Our list of phases has no other structure of this formula, so none was compared.", "Nearly all the compounds of Fr from which the hull is built are copies of like elements' compounds, so a missing competing phase is likelier than usual.", "Francium has no stable isotope, so this crystal is radioactive.", "The gap in r²SCAN is typically 20 to 30% too narrow, by our tests."], "values": {"formation_energy_eV_per_atom": -1.887, "energy_above_hull_meV_per_atom": 2, "band_gap_eV": 4.51, "gap_is_direct": false, "least_direct_gap_eV": 4.58, "density_g_per_cm3": 5.37, "volume_Å3_per_atom": 19.06, "magnetic_order": "none", "formation_energy_with_spin_orbit_eV_per_atom": -1.886, "band_gap_with_spin_orbit_eV": 4.48, "least_direct_gap_with_spin_orbit_eV": 4.55, "dimensions_of_bonding": 3, "is_polar": false, "nearest_neighbours_Å": {"Se–O": 1.69, "La–O": 2.47, "Fr–O": 3.04}, "neighbours": {"Fr": "8 O at 3.04 to 3.54 Å and 2 Se at 3.57 Å [2 more Se at 3.70 Å]", "La": "8 O at 2.47 to 2.71 Å", "Se": "3 O (2 at 1.69 and 1 at 1.74 Å) and 1 Fr at 3.57 Å", "O1": "1 Se at 1.74 Å, 2 La at 2.47 and 2.71 Å and 1 Fr at 3.18 Å", "O2": "1 Se at 1.69 Å, 1 La at 2.48 Å and 1 Fr at 3.04 Å", "O3": "1 Se at 1.69 Å, 1 La at 2.60 Å and 2 Fr at 3.32 and 3.54 Å"}, "lowest_mixture_of_other_formulas": [{"formula": "La2(SeO3)3", "space_group": "Pnma", "share_of_atoms": 0.7, "formation_energy_eV_per_atom": -2.044, "structure_is_from": "the Materials Project"}, {"formula": "Fr2SeO3", "space_group": "Pnma", "share_of_atoms": 0.3, "formation_energy_eV_per_atom": -1.528, "structure_is_by_analogy": true}], "energy_above_that_mixture_meV_per_atom": 2}, "structure": {"cell": {"a": 9.138, "b": 10.927, "c": 8.118, "beta": 109.86}, "sites": [["Fr", "4e", 0, 0.1651, 0.25], ["La", "4e", 0, 0.5612, 0.25], ["Se", "8f", 0.2078, 0.1175, 0.8021], ["O", "8f", 0.0981, 0.3926, 0.0665], ["O", "8f", 0.1771, 0.267, 0.7482], ["O", "8f", 0.2329, 0.0496, 0.626]], "relaxed_in": "r²SCAN", "before_relaxation": {"source": "a guess, made by putting other elements into another crystal's structure, with its cell estimated from like compounds, by learned potentials and a fit to DFT's volumes", "space_group": "C2/c", "cell": {"a": 9.09, "b": 10.935, "c": 8.109, "beta": 109.6}, "sites": [["Fr", "4e", 0, 0.158, 0.25], ["La", "4e", 0, 0.5568, 0.25], ["Se", "8f", 0.2098, 0.1221, 0.8057], ["O", "8f", 0.0927, 0.3894, 0.0679], ["O", "8f", 0.1824, 0.2723, 0.7509], ["O", "8f", 0.2285, 0.0507, 0.6267]]}}, "notes_on_the_results": {"notes": ["Through its 8 O, La shares edges with 2 La and 2 Se, and corners with 4 Se. Through its 3 O, Se shares an edge with 1 La, and corners with 2 La. That count leaves out Fr.", "The formation energy is relative to bcc Fr (a calculated form, as the solid has never been made), double hcp La, trigonal Se and O₂ molecules.", "The relaxed crystal is itself among the listed phases, one built by analogy with a form of CsLaSe₂O₆.", "No moments survive from a start with parallel spins.", "The band gap is indirect, from the zone-boundary point k = (0, 1, 0) to a point near k = (0.34, 0.37, −0.32). The least direct gap lies at a point near k = (0, 0.85, 0). Here k is in the reciprocal axes of the conventional cell."]}, "run_times": {"relaxation_and_ground_state": ["The learned potential PET-MAD, first guess at the structure, which DFT may not use (20 atoms): 12 s on 4 vCPUs (AMD EPYC).", "r²SCAN single point, 2 runs (20 atoms): 25 s (18 k-points) and 88 s (30 k-points, spin-polarised) on 4 vCPUs (Intel Xeon).", "r²SCAN single point (20 atoms, 96 k-points): 32 s on 16 vCPUs (Intel Xeon).", "r²SCAN relaxation (20 atoms, 30 k-points, 8 steps): 25 s on 16 vCPUs (AMD EPYC).", "r²SCAN single point with band energies, 3 runs (20 atoms, 30 k-points): from 20 s (bands at 39 k-points) to 34 s (bands at 74 k-points) on 16 vCPUs (Intel Xeon), summing to 87 s.", "r²SCAN single point with band energies (20 atoms, 30 k-points, bands at 10 k-points): 60 s on 4 vCPUs (Intel Xeon).", "r²SCAN+SOC single point with band energies (20 atoms, 18 k-points, bands at 13 k-points): 2.4 min on 16 vCPUs (Intel Xeon).", "Together these used 90 vCPU-minutes."]}}